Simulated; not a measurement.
{"formula": "La4Pd5Cu2", "space_group": "P2/m", "property": "optical response and colour of a metal", "method": {"name": "r²SCAN", "program": "dft", "known_error": "In our tests on 21 metals, its reflectance near 633 nm missed the measured one by 4 percentage points in the median, but by 19 to 28 in copper, TiN and AuAl₂, and in an earlier test by 38 in VN."}, "notes": ["The spectrum is that of independent particles, without local fields or spin–orbit coupling. The free electrons' damping isn't calculated, but taken as 0.1 eV. The transitions between bands are smeared by 0.1 eV, and their lifetimes, which would smooth peaks and dips, are left out.", "A reflectance is a flat surface's at normal incidence, and the colour is that of its mirror reflection in daylight. They and ε are means over polarisations. The film is free-standing and has that mean ε, and the sunlight is AM1.5G. The sphere is far smaller than the wavelength, and a value for a range is a mean over photon energy.", "r²SCAN misplaces the f levels of La, so the transitions from or to them are unreliable.", "The lowest plasmon is taken as the first energy at which ε₁ rises through zero with an ε₂ under 2, or under 5 if that zero is sharp. The strongest peak of energy loss can lie far higher. Over 8 eV ε₁ often grazes zero, so the plasmon can be many eV wide, and another zero could have counted. Its energy hasn't been tested against measurement."], "structure": {"cell": {"a": 7.229, "b": 4.025, "c": 8.387, "beta": 90.58}, "sites": [["La", "2m", 0.238, 0, 0.6236], ["La", "2m", 0.2624, 0, 0.1229], ["Pd", "1b", 0, 0.5, 0], ["Pd", "2n", 0.0613, 0.5, 0.337], ["Pd", "2n", 0.365, 0.5, 0.8687], ["Cu", "2n", 0.4179, 0.5, 0.3753]], "relaxed_in": "r²SCAN", "starting_structure": "a calculated one from the Alexandria database"}, "values": {"unscreened_plasma_energy_of_free_electrons_eV": 2.9, "polarisation_of_plasmon_and_onset": "none, as they are those of the mean ε", "lowest_plasmon_eV": 10.45, "interband_onset_eV": null, "reflectance_percent": {"450 nm": 44, "550 nm": 44, "633 nm": 46, "650 nm": 46}, "permittivity_at_633_nm": {"ε1": 2.3, "ε2": 14}, "interband_ε2": {"0.5 eV": 61, "0.75 eV": 40, "1 eV": 28, "1.25 eV": 20, "1.5 eV": 16, "2 eV": 14, "3 eV": 13, "5 eV": 7.9}, "colour_CIELAB": {"L*": 72, "a*": 2, "b*": 1, "C*": 2}, "sunlight_absorbed_by_an_opaque_piece_percent": 48, "daylight_through_a_10_nm_film_percent": 33, "width_of_hyperbolic_range_eV": 0.0, "absorption_of_a_small_sphere_in_water_um2_per_um3": {"400 to 700 nm": 16, "700 to 1350 nm": 7.3}, "mean_interband_ε2_from_800_to_2500_nm": 30}, "ground_state": {"method": "r²SCAN", "program": "dft", "energy_above_hull_meV_per_atom": 20, "magnetic_order": "none"}, "notes_on_the_results": {"notes": ["The mean ε₁ first rises through zero at 1.59 eV, but with an ε₂ of 16 that is too damped to count as a plasmon. The lowest zero that is sharp, or has little loss, is the plasmon at 10.45 eV.", "The mean ε₂ of the transitions between bands is already over 1 at 0.3 eV, the lowest energy that is looked at, so no onset is given. A clear window, in which it stays under 1 just above the plasmon, is looked for only where the plasmon lies under 5 eV.", "At 633 nm, by axis, ε is −1.4 + 16i at 37° from c, 1.1 + 13i at 36° from a and 7.2 + 14i along b. Depending on the polarisation, the reflectance runs from 42 to 52%, a contrast of 10 points.", "The absorption of a small sphere of it in water has no strong, clear peak between 0.5 and 5 eV, but rises to 67 μm² per μm³ by 5 eV. The sphere's plasmon needs ε₁ near −3.5 and a small ε₂.", "From 1.11 eV to 2.37 eV, ε₁ is negative for one polarisation and positive for another, and that is the widest of several such stretches. But to count as hyperbolic it has to be larger in size than ε₂ in both, and no such range is 0.05 eV wide. Within that stretch it comes nearest at 1.48 eV, where ε is −6.2 + 14i at 28° from c and 5.9 + 14i along b."]}, "run_times": {"this_property": ["r²SCAN single point with independent-particle optics (11 atoms, 240 k-points, 120-point k-mesh for the optics, 229 bands, k·p interpolation between the k-points): 80 s on 16 vCPUs (AMD EPYC)."]}}